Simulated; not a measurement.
{"formula": "LaAsO4", "space_group": "I4_1/a", "property": "point defect", "of": {"defect": "Mg on La's site"}, "method": {"name": "DD-RSH-CAM supercell at one k-point, with the atoms held where r²SCAN left them after a search in PBEsol, and corrected for its size", "program": "VASP 6.6.1, with our DFT code for the band gap and the permittivities, and pydefect 0.10.1 for the correction", "known_error": "Four deep acceptors' levels were 0.4 to 1.2 eV deeper than measured."}, "notes": ["Charges from +1 to −1 were calculated, in a supercell of 60 atoms whose images lie 10.1 Å apart. There, at one mean-value k-point, away from Γ, VASP relaxed twelve defect structures with PBEsol, and then, with r²SCAN, the best at each charge that the defect held. A relaxation stops, often at its first step in the second functional, once it is predicted to gain under 4 meV more in the first or 8 meV in the second, and that gain is counted. One that runs out of steps may have up to 50 meV left. The size correction (after Kumagai and Oba) uses a static permittivity of 12.6 to 15.5 by axis.", "VASP then ran DD-RSH-CAM on four of the defect's structures and on the perfect cell, with the atoms held. Those are the states that were stable in r²SCAN or might become so, and the hybrid hasn't tested any other charge. The valence-band top is the perfect cell's highest level, moved by r²SCAN's step from its k-point to the true top, and the gap of 8.0 eV is DD-RSH-CAM's by our DFT code. DD-RSH-CAM's share of exact exchange falls from 100% at short range to 27% at long range, which is the inverse of the crystal's electronic permittivity, and is half way between at 0.3 Å.", "This Mg has no valence electron left to give once the defect's charge is −1, so at +1 the further holes are on the host's atoms. Only the nearest neighbours are listed, so longer bonds may be left out.", "In our tests on nine oxides of Zn, Cd or main-group metals, DD-RSH-CAM's gap was always wider than the measured one, by 0.7 eV on average. So this gap may be too wide, and levels may lie nearer one edge or both than is given.", "The remaining notes are on the crystal's structure and ground state.", "A real form can lie above another if it is made at high pressure or temperature. DFT can also misrank two forms, as r²SCAN puts rutile above anatase, and hcp Co above bcc.", "The gap in r²SCAN is typically 20 to 30% too narrow, by our tests."], "caution": "Some of these results are doubtful; see the notes after them.", "values": {"host_band_gap_eV": 8.03, "stable_charges": [1, -1], "further_charges_may_be_stable": true, "transition_levels": [{"charges": "+1/-1", "above_valence_band_eV": 2.3, "below_conduction_band_eV": 5.73}]}, "structure": {"origin_choice": 2, "cell": {"a": 5.189, "c": 11.881}, "sites": [["La", "4a", 0, 0.25, 0.125], ["As", "4b", 0, 0.25, 0.625], ["O", "16f", 0.129, 0.0061, 0.7014]], "relaxed_in": "r²SCAN", "starting_structure": "a calculated one from the Materials Project"}, "ground_state": {"method": "r²SCAN", "program": "our DFT code", "energy_above_hull_meV_per_atom": 8, "magnetic_order": "none"}, "notes_on_the_results": {"notes": ["As the Fermi level rises through the gap, the defect's charge goes from +1 to −1. (+1/−1) lies 2.30 eV above the valence-band top and 5.73 eV below the conduction-band bottom. It takes more than one electron at once, but there the charge 0 lies 0.02 eV higher, so near that a negative U isn't shown.", "Counting from the valence-band top, the study from r²SCAN's energies, in HSE06's gap of 6.3 eV, has (+1/0) unsettled at 0.83 eV; (0/−1) at 1.42 eV. That puts (0/−1) 4.86 eV below HSE06's conduction-band bottom. That study's energy at a charge of 0 isn't plain r²SCAN's, whose self-interaction tends to spread a carrier. The trapped hole's energy is taken from its orbital, as calculated in the same structure without that carrier.", "At a charge of −1, it has 6 O at 2.20 to 2.51 Å, where La had 8 O at 2.51 to 2.54 Å (of which 2 O are now 2.87 Å away), and lies 0.4 Å off the site. At a charge of +1, it has 6 O at 2.02 to 2.72 Å, where La had 8 O at 2.51 to 2.54 Å (of which 2 O are now 2.98 Å away), and lies 0.6 Å off the site, and one O atom has moved 1.1 Å off its site, and two O have formed a bond of 1.48 Å.", "At a charge of +1, DD-RSH-CAM leaves a force of 1.4 eV/Å, net of any in the perfect cell, on an atom, so that state might gain up to some tenths of an eV by relaxing. With self-interaction taken out, the study in r²SCAN traps a hole 1.42 eV from the valence-band top, at a charge of 0. Methods can differ by half an eV or more on such a carrier, even on one structure.", "Much of the conduction-band bottom lies on La, whose 4f levels r²SCAN misplaces, so the defect's levels are less sure than usual.", "The remaining notes are on the crystal's structure and ground state.", "The crystal lies 8 meV per atom above another structure of this formula, one from the Materials Project in space group P2_1/c."]}, "run_times": {"this_property": ["Our DFT code, r²SCAN DFPT permittivity and Born charges with their ground state (12 atoms, 75 k-points, further k-points of its own for the field's response): 8 s on 16 vCPUs (AMD EPYC).", "Our DFT code, RPA@r²SCAN dielectric matrix at one q-point with its ground state (12 atoms, 9 k-points, 667 empty bands, 150 eV screening cutoff): 13 s on 16 vCPUs (Intel Xeon).", "Our DFT code, DD-RSH-CAM single point (12 atoms, 32 k-points): 37 s on 16 vCPUs (Intel Xeon).", "Our DFT code, DD-RSH-CAM's screened stand-in single point with band energies (12 atoms, 32 k-points, bands at 4 k-points): 33 s on 16 vCPUs (AMD EPYC).", "Our DFT code, r²SCAN single point (12 atoms, 75 k-points): 8 s on 4 vCPUs (Intel Xeon).", "Our DFT code, HSE06 single point with band energies (12 atoms, 32 k-points, bands at 4 k-points): 36 s on 16 vCPUs (Intel Xeon).", "Our DFT code, r²SCAN single point with band energies (12 atoms, 128 k-points, bands at 4 k-points): 7 s on 4 vCPUs (Intel Xeon).", "Our DFT code, r²SCAN DFPT Γ-point phonons, permittivity and Born charges with their ground state (12 atoms, 75 k-points, further k-points of its own for the field's response): 13 s on 16 vCPUs (AMD EPYC).", "pydefect, finite-size charge corrections, 22 runs: 2 to 3 s each on 4 vCPUs (AMD EPYC), summing to 55 s.", "Its runs, timed or not, include those on the perfect crystal, and the semilocal search for the defect's structures."]}}